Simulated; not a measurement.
{"formula": "MnRuAs", "space_group": "P-62m", "property": "magnetic ground state among collinear orders", "method": {"name": "r²SCAN", "program": "dft", "known_error": "On metals of V to Ni other than oxides and halides in our tests, it told rightly whether a magnet has a net moment or is an antiferromagnet in 82 of 96, made strong magnets' net moments 14% too large on average, and gave moments to 13 of 22 that have no magnetic order."}, "notes": ["The moments are spins alone, and a site's is that within a sphere whose radius is about 0.4 of its atom's shortest bond.", "A label such as As2 counts that element's sites, in the structure's order.", "Moments that are too large can reverse the polarisation's sign, as they do in iron.", "In our tests r²SCAN made most magnetic metals' net moments too large, a few by over half. A weak moment can be several times too large, and even a large one may not be real.", "r²SCAN's large moments on Mn made several metals' volumes over 5% too large in our tests."], "caution": "Some of these results are doubtful; see the notes after them.", "values": {"magnetic_order": "ferromagnetic", "kind_of_order_is_decided_in_this_method": true, "net_moment_μB_per_formula_unit": 4.1, "magnetisation_T": 1.08, "site_moments_μB": {"Mn": 3.9, "Ru": 0.21, "As2": -0.11}, "spin_polarisation_at_fermi_level_percent": -50, "list_of_orders": [{"order": "parallel spins", "energy_meV_per_magnetic_atom": 0}, {"order": "spins opposed in 1/3 of the Mn–Mn pairs at 3.44 Å and none at 3.61 Å", "energy_meV_per_magnetic_atom": 44}, {"order": "spins opposed in none of the Mn–Mn pairs at 3.44 Å and half at 3.61 Å", "energy_meV_per_magnetic_atom": 66}, {"order": "spins opposed in 2/3 of the Mn–Mn pairs at 3.44 Å and none at 3.61 Å", "energy_meV_per_magnetic_atom": 106}]}, "measured": ["The measured magnetic order of its Mn atoms is ferromagnetic (quoted by Anusree C V et al., arXiv:2501.07412, 2025).", "The measured net moment is 3.96 μB per formula unit, from the saturation magnetisation (Szymański et al., Journal of Alloys and Compounds, 2023).", "A real order can be non-collinear, or repeat over a longer distance than any of the few arrangements that are calculated.", "A measured moment includes the orbital part, which a calculation without spin–orbit coupling leaves out.", "Measured: net moment 1.32 μB/atom (from the saturation magnetisation).", "Measured: saturation moment per atom 1.32 μB (powder, saturation magnetization).", "Measured: saturation moment per atom 1.3 μB (Fe2P type)."], "structure": {"cell": {"a": 6.517, "c": 3.611}, "sites": [["Mn", "3f", 0.4032, 0, 0], ["Ru", "3g", 0.743, 0, 0.5], ["As", "1a", 0, 0, 0], ["As", "2d", "1/3", "2/3", 0.5]], "relaxed_in": "r²SCAN", "starting_structure": "a measured one from the Crystallography Open Database"}, "ground_state": {"method": "r²SCAN", "program": "dft", "energy_above_hull_meV_per_atom": 0}, "notes_on_the_results": {"notes": ["By their coarse meshes of k-points, the list's energies can be several meV off.", "The polarisation is averaged over about 0.1 eV, and is negative since it favours the minority spin.", "Learned potentials relaxed some other structures of this formula and put them higher, and DFT didn't calculate them, so one may still be lower.", "This is the lowest state found from ten collinear starts. The list's distances and energies, per Mn, are from rougher runs with fewer k-points, on the structure relaxed from parallel spins. With the two compared states relaxed and with the full k-points, the best other state lies 37 meV per Mn higher. The list leaves out further states, from +131 up."]}}